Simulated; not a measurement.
{"material": "amorphous PrScO₃ on GaN", "family": "amorphous insulators on GaN and silicon carbide", "design": {"channel": "GaN", "host": "Sc", "guest": "Pr", "share": 0.5, "nitrogen": 0}, "what": "one cell of amorphous PrScO₃", "formula": "Pr20Sc20O60", "method": "Quenched from the melt with the learned potential PET-MAD, which also gave the vibrations, and relaxed with its cell in r²SCAN (our DFT code). The gap with vibrations is from one snapshot, so its difference from the gap at rest is noisy. A gap is at Γ. It passes over one filled level for every 20 anions, and up to as many empty ones that are spread over fewer than ten atoms. The optical permittivity is from r²SCAN in VASP.", "check_against_measurements": {"summary": "Barriers for holes were compared with 18 photoemission values from three groups, mostly of simple oxides on GaN. A change of insulator within one group's values was 0.63 eV off, against 1.03 eV for predicting no change, but among the metal oxides alone it was hardly better than predicting no change. Barriers for electrons failed the same check (1.6 eV off, no better than no change), and oxynitrides, the interface's own dipole and the other properties are unchecked.", "properties": {"barrier for holes": {"bar": "missed, with an error in a change of 0.63 eV, where 0.5 was allowed and predicting no change gives 1.03", "least_change_taken_as_resolved": "0.65 eV"}}, "failed": {"barrier for electrons": "an error in a change of 1.63 eV, against a bar of 0.50 and 1.60 for predicting no change"}}, "known_limit": "Against 12 measured cases on GaN and SiC, ten of this method's conduction edges were within about 0.8 eV, as often high as low. MgO's was about 3 eV too low, and that of an oxide of Al and Ti 1.5 eV too high. So a change in the barrier for electrons between insulators was no better than predicting none. Where our DFT code holds a lanthanide's 4f shell in the core, it uses pslibrary's PAW files with an added f projector. That projector was set by agreement with VASP, so a repeat in VASP isn't wholly independent.", "caveats": ["The learned potential treated Pr as La. DFT has Pr with its 4f shell in the core, so the edges leave out any 4f levels.", "By our own rule, a cell is partly crystallised if its cations' strongest Bragg peak is over half a perfect crystal's. Glassy ones have 0.15 to 0.4 of it, and some lie between.", "The hybrid's gaps of these glasses can miss those of real films by about 2 eV either way. Silica's is 9.9 eV against a measured 8.9 (Afanas'ev and Stesmans, 2000), and MgO's barriers on GaN are 2.3 eV for holes and 0.1 for electrons, against a measured 1.2 and 2.8 (Supardan and colleagues, 2019)."], "quench_ps": 13.8, "partly_crystallised": false, "density_g_cm3": 5.137, "optical_permittivity_zz": 4.15, "gap_ev": {"r2scan": 4.006, "hse06": 4.988, "dielectric_dependent_pbe0": 5.649, "dielectric_dependent_pbe0_with_vibrations": 5.307}, "cations": {"Pr": {"anions_around": 6.7, "median_bond_angstrom": 2.458}, "Sc": {"anions_around": 5.55, "median_bond_angstrom": 2.095}}, "largest_force_left_ev_angstrom": 0.032, "structure_from_learned_potential": {"lattice_angstrom": [[11.549, 0.0, 0.0], [0.0, 11.549, 0.0], [0.0, 0.0, 11.549]], "sites_fractional": [["O", 0.5547, 0.7814, 0.3436], ["Pr", 0.9602, 0.7443, 0.3987], ["Pr", 0.4891, 0.2136, 0.37], ["O", 0.6541, 0.8361, 0.6435], ["Pr", 0.6554, 0.9302, 0.4266], ["O", 0.6399, 0.1501, 0.8318], ["Sc", 0.8227, 0.6788, 0.1422], ["Pr", 0.5993, 0.3593, 0.7376], ["O", 0.476, 0.9715, 0.7904], ["Sc", 0.8174, 0.7806, 0.6296], ["Sc", 0.382, 0.4545, 0.5274], ["O", 0.4176, 0.4947, 0.7147], ["O", 0.981, 0.1041, 0.1915], ["O", 0.3897, 0.6434, 0.2269], ["O", 0.8349, 0.5119, 0.0538], ["Pr", 0.1271, 0.0802, 0.8581], ["O", 0.9854, 0.3384, 0.4554], ["O", 0.7942, 0.3511, 0.8139], ["Pr", 0.1162, 0.4744, 0.3815], ["O", 0.2242, 0.8972, 0.7548], ["O", 0.5371, 0.4037, 0.1919], ["Pr", 0.8596, 0.4583, 0.5794], ["O", 0.5046, 0.0572, 0.4825], ["O", 0.2135, 0.4311, 0.8353], ["O", 0.4382, 0.2879, 0.8548], ["O", 0.7172, 0.7446, 0.0139], ["O", 0.7329, 0.3862, 0.4359], ["O", 0.7967, 0.6548, 0.5044], ["O", 0.6767, 0.5437, 0.696], ["Sc", 0.9953, 0.5057, 0.126], ["Sc", 0.3293, 0.5851, 0.8563], ["Sc", 0.215, 0.3975, 0.0152], ["O", 0.3302, 0.4068, 0.3669], ["O", 0.4702, 0.5944, 0.4776], ["O", 0.223, 0.4074, 0.5876], ["O", 0.0174, 0.3517, 0.6907], ["Sc", 0.0072, 0.2384, 0.0847], ["O", 0.3328, 0.1267, 0.2769], ["Pr", 0.9275, 0.9303, 0.1103], ["Sc", 0.1964, 0.7776, 0.5923], ["O", 0.0147, 0.8, 0.6202], ["O", 0.6222, 0.4401, 0.9584], ["O", 0.2083, 0.6524, 0.7214], ["Sc", 0.1128, 0.5109, 0.6862], ["Pr", 0.6502, 0.5675, 0.3895], ["O", 0.2303, 0.702, 0.9595], ["Sc", 0.4763, 0.118, 0.8893], ["Sc", 0.7779, 0.1991, 0.924], ["Pr", 0.8774, 0.223, 0.3377], ["O", 0.8451, 0.9086, 0.508], ["Sc", 0.0024, 0.9718, 0.5654], ["Sc", 0.3702, 0.4736, 0.213], ["O", 0.1783, 0.95, 0.516], ["Pr", 0.0493, 0.7499, 0.8528], ["O", 0.7705, 0.0309, 0.0017], ["O", 0.0264, 0.5595, 0.5406], ["Sc", 0.4793, 0.3603, 0.0178], ["Sc", 0.9613, 0.3728, 0.8471], ["O", 0.9743, 0.3509, 0.2164], ["O", 0.5516, 0.9388, 0.0394], ["O", 0.0594, 0.8558, 0.2514], ["O", 0.2014, 0.6874, 0.4261], ["Sc", 0.6976, 0.4242, 0.1141], ["Pr", 0.1733, 0.0026, 0.3203], ["O", 0.179, 0.5061, 0.1672], ["O", 0.9526, 0.2012, 0.9199], ["Pr", 0.1048, 0.2219, 0.5711], ["O", 0.9864, 0.6907, 0.0584], ["Pr", 0.6722, 0.904, 0.8695], ["Pr", 0.3669, 0.0037, 0.6208], ["Sc", 0.3735, 0.7408, 0.3832], ["Pr", 0.516, 0.6885, 0.6601], ["Pr", 0.3434, 0.8661, 0.9103], ["Pr", 0.5492, 0.7551, 0.1444], ["O", 0.321, 0.0594, 0.9586], ["O", 0.3065, 0.8559, 0.2633], ["O", 0.0151, 0.0827, 0.6892], ["O", 0.3738, 0.8063, 0.5564], ["Pr", 0.1878, 0.7199, 0.1615], ["O", 0.8119, 0.813, 0.2512], ["O", 0.4632, 0.3103, 0.5742], ["Sc", 0.6395, 0.0852, 0.1138], ["O", 0.6537, 0.09, 0.2848], ["O", 0.3349, 0.3244, 0.1209], ["O", 0.9598, 0.5921, 0.2772], ["O", 0.1684, 0.2122, 0.0365], ["Pr", 0.7666, 0.5892, 0.8748], ["O", 0.5011, 0.1786, 0.0578], ["O", 0.4617, 0.7089, 0.8526], ["O", 0.0425, 0.4008, 0.9986], ["O", 0.2609, 0.1723, 0.7083], ["Sc", 0.3237, 0.1561, 0.1071], ["O", 0.9643, 0.5504, 0.7966], ["O", 0.6781, 0.594, 0.1994], ["Sc", 0.3184, 0.3346, 0.7339], ["O", 0.3695, 0.4982, 0.0024], ["O", 0.0097, 0.0968, 0.4368], ["O", 0.8345, 0.7795, 0.8032], ["O", 0.7447, 0.2513, 0.089], ["O", 0.0668, 0.9208, 0.9643]]}, "structure_after_r2scan": {"lattice_angstrom": [[11.644, 0.165, -0.226], [0.165, 11.533, 0.049], [-0.226, 0.049, 11.266]], "sites_fractional": [["O", 0.5531, 0.7851, 0.3445], ["Pr", 0.9607, 0.7403, 0.402], ["Pr", 0.4853, 0.2217, 0.3737], ["O", 0.6512, 0.8312, 0.6455], ["Pr", 0.649, 0.9353, 0.4328], ["O", 0.6381, 0.1539, 0.8409], ["Sc", 0.8222, 0.6798, 0.1401], ["Pr", 0.5944, 0.3603, 0.7465], ["O", 0.4771, 0.9676, 0.7944], ["Sc", 0.814, 0.7768, 0.6284], ["Sc", 0.3793, 0.4582, 0.5272], ["O", 0.4156, 0.4921, 0.7163], ["O", 0.9963, 0.0989, 0.1887], ["O", 0.3905, 0.651, 0.2196], ["O", 0.8338, 0.5078, 0.0537], ["Pr", 0.1319, 0.0796, 0.8623], ["O", 0.9824, 0.339, 0.4517], ["O", 0.7932, 0.3501, 0.8091], ["Pr", 0.1145, 0.4665, 0.374], ["O", 0.2224, 0.8966, 0.7567], ["O", 0.5408, 0.4082, 0.2008], ["Pr", 0.8618, 0.4566, 0.5717], ["O", 0.5034, 0.0594, 0.492], ["O", 0.2153, 0.4308, 0.8337], ["O", 0.4364, 0.2824, 0.8604], ["O", 0.7091, 0.7389, 0.0021], ["O", 0.739, 0.3861, 0.4158], ["O", 0.795, 0.6516, 0.499], ["O", 0.6727, 0.544, 0.6893], ["Sc", 0.9983, 0.5093, 0.1158], ["Sc", 0.3285, 0.5855, 0.8584], ["Sc", 0.218, 0.3953, 0.0156], ["O", 0.3292, 0.4084, 0.3642], ["O", 0.465, 0.5966, 0.4766], ["O", 0.2212, 0.403, 0.5818], ["O", 0.0199, 0.3497, 0.6879], ["Sc", 0.0179, 0.2381, 0.0875], ["O", 0.3204, 0.1308, 0.2913], ["Pr", 0.9328, 0.9277, 0.1036], ["Sc", 0.198, 0.7793, 0.5889], ["O", 0.0173, 0.7984, 0.618], ["O", 0.6217, 0.4305, 0.9602], ["O", 0.2049, 0.6504, 0.7191], ["Sc", 0.1104, 0.5098, 0.6817], ["Pr", 0.6423, 0.5673, 0.3905], ["O", 0.231, 0.7007, 0.961], ["Sc", 0.4785, 0.1113, 0.8992], ["Sc", 0.7792, 0.2002, 0.9319], ["Pr", 0.8686, 0.2301, 0.3272], ["O", 0.8385, 0.9061, 0.5115], ["Sc", 0.9946, 0.9731, 0.5662], ["Sc", 0.3709, 0.4806, 0.2107], ["O", 0.1714, 0.9572, 0.5183], ["Pr", 0.0531, 0.7525, 0.8452], ["O", 0.7736, 0.0306, 0.0056], ["O", 0.0249, 0.5615, 0.5308], ["Sc", 0.4822, 0.3545, 0.0262], ["Sc", 0.9592, 0.3661, 0.8421], ["O", 0.9883, 0.3544, 0.2154], ["O", 0.5566, 0.9431, 0.0432], ["O", 0.0533, 0.8527, 0.2583], ["O", 0.2014, 0.6909, 0.4204], ["Sc", 0.6995, 0.4268, 0.1213], ["Pr", 0.1597, 0.0074, 0.3179], ["O", 0.1817, 0.5093, 0.1634], ["O", 0.9529, 0.1975, 0.9227], ["Pr", 0.1001, 0.2158, 0.5689], ["O", 0.979, 0.6937, 0.0468], ["Pr", 0.6734, 0.9027, 0.8695], ["Pr", 0.3645, 0.0034, 0.6208], ["Sc", 0.3734, 0.7478, 0.3783], ["Pr", 0.5142, 0.6863, 0.6631], ["Pr", 0.3418, 0.8635, 0.9153], ["Pr", 0.5517, 0.7557, 0.1409], ["O", 0.3257, 0.0575, 0.9644], ["O", 0.2989, 0.8632, 0.2558], ["O", 0.0124, 0.0839, 0.6917], ["O", 0.3712, 0.8083, 0.5564], ["Pr", 0.1815, 0.7223, 0.1636], ["O", 0.8088, 0.8186, 0.2378], ["O", 0.4752, 0.3167, 0.5651], ["Sc", 0.6479, 0.083, 0.1241], ["O", 0.6622, 0.099, 0.2991], ["O", 0.3406, 0.3211, 0.1284], ["O", 0.9657, 0.5951, 0.2684], ["O", 0.1756, 0.2123, 0.0345], ["Pr", 0.7743, 0.5886, 0.8694], ["O", 0.505, 0.1753, 0.0738], ["O", 0.4574, 0.705, 0.8573], ["O", 0.0463, 0.3996, 0.9926], ["O", 0.2621, 0.1699, 0.7064], ["Sc", 0.3271, 0.1531, 0.1169], ["O", 0.9598, 0.5482, 0.7866], ["O", 0.6804, 0.597, 0.1983], ["Sc", 0.3161, 0.3325, 0.735], ["O", 0.3706, 0.4934, 0.0077], ["O", 0.9932, 0.0966, 0.4361], ["O", 0.8404, 0.7829, 0.8052], ["O", 0.7551, 0.2499, 0.1054], ["O", 0.0801, 0.9178, 0.9685]]}, "run_times": ["r²SCAN and HSE06 on the channel's crystal in our DFT code (4 atoms): 11 s on 16 vCPUs (Intel Xeon).", "melt, quench and vibrations of the glass with PET-MAD, 6 runs (100 atoms): 1,137 to 1,873 s each on 4 vCPUs (AMD EPYC).", "r²SCAN relaxation of the glass in our DFT code, 6 runs (100 atoms): 217 to 840 s each on 16 vCPUs (Intel Xeon).", "levels of the glass in our DFT code, once with HSE06 and twice with dielectric-dependent PBE0, 6 runs (100 atoms): 319 to 1,586 s each on 16 vCPUs (Intel Xeon).", "melt and quench of the insulator on the channel with PET-MAD, 10 runs (282 atoms): 1,145 to 1,337 s each on 16 vCPUs (AMD EPYC).", "r²SCAN relaxation of the stack in our DFT code, 10 runs (372 atoms): 489 to 1,233 s each on 16 vCPUs (Intel Xeon)."]}